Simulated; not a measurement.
{"formula": "Mg2In", "space_group": "Immm", "property": "optical response and colour of a metal", "method": {"name": "r²SCAN", "program": "dft", "known_error": "In our tests on 21 metals, its reflectance near 633 nm missed the measured one by 4 percentage points in the median, but by 19 to 28 in copper, TiN and AuAl₂, and in an earlier test by 38 in VN."}, "notes": ["The spectrum is that of independent particles, without local fields or spin–orbit coupling. The free electrons' damping isn't calculated, but taken as 0.1 eV. The transitions between bands are smeared by 0.1 eV, and their lifetimes, which would smooth peaks and dips, are left out.", "A reflectance is a flat surface's at normal incidence, and the colour is that of its mirror reflection in daylight. They and ε are means over polarisations. The film is free-standing and has that mean ε, and the sunlight is AM1.5G. The sphere is far smaller than the wavelength, and a value for a range is a mean over photon energy.", "The lowest plasmon is taken as the first energy at which ε₁ rises through zero with an ε₂ under 2, or under 5 if that zero is sharp. The strongest peak of energy loss can lie far higher. Over 8 eV ε₁ often grazes zero, so the plasmon can be many eV wide, and another zero could have counted. Its energy hasn't been tested against measurement."], "structure": {"cell": {"a": 3.253, "b": 4.452, "c": 9.351}, "sites": [["Mg", "4i", 0, 0, 0.335], ["In", "2a", 0, 0, 0]], "relaxed_in": "r²SCAN", "starting_structure": "a calculated one from the Alexandria database"}, "values": {"unscreened_plasma_energy_of_free_electrons_eV": 8.08, "least_unscreened_plasma_energy_over_polarisations_eV": 7.79, "polarisation_of_plasmon_and_onset": "none, as they are those of the mean ε", "lowest_plasmon_eV": 11.39, "interband_onset_eV": null, "reflectance_percent": {"450 nm": 87, "550 nm": 86, "633 nm": 84, "650 nm": 84}, "permittivity_at_633_nm": {"ε1": -38, "ε2": 27}, "interband_ε2": {"0.5 eV": 55, "0.75 eV": 40, "1 eV": 60, "1.25 eV": 33, "1.5 eV": 38, "2 eV": 24, "3 eV": 5.1, "5 eV": 0.87}, "plasmonic_quality_−ε1/ε2_at_633_nm": 1.4, "colour_CIELAB": {"L*": 94, "a*": -1, "b*": -1, "C*": 1}, "sunlight_absorbed_by_an_opaque_piece_percent": 16, "daylight_through_a_10_nm_film_percent": 14, "width_of_hyperbolic_range_eV": 0.0, "absorption_of_a_small_sphere_in_water_um2_per_um3": {"400 to 700 nm": 5.1, "700 to 1350 nm": 2.2}, "mean_interband_ε2_from_800_to_2500_nm": 43}, "ground_state": {"method": "r²SCAN", "program": "dft", "energy_above_hull_meV_per_atom": 21, "magnetic_order": "none"}, "notes_on_the_results": {"notes": ["The free electrons' plasma energy is 8.08 eV (8.5 along a, 7.9 along b and 7.8 along c). With the transitions between bands, the lowest plasmon lies at 11.39 eV, where the mean ε₁ rises through zero and ε₂, with the free electrons' part, is 0.09.", "Up to 8 eV, the mean ε₂ of the transitions between bands has a local peak of 62 at 1.0 eV. It is already over 1 at 0.3 eV, the lowest energy that is looked at, so no onset is given. A clear window, in which it stays under 1 just above the plasmon, is looked for only where the plasmon lies under 5 eV.", "At 633 nm, depending on the polarisation, it reflects 87% along a, 81% along b and 85% along c, a contrast of 6 points.", "Between 0.5 and 5 eV, a small sphere of it in water absorbs with its most prominent peak at 1.48 eV, where its cross-section for each volume is 4.4 μm² per μm³ and ε is −7.4 + 18i for the polarisation that absorbs most. By 5 eV that cross-section has risen further, to 130. The sphere's plasmon needs ε₁ near −3.5 and a small ε₂.", "From 1.53 eV to 1.69 eV, ε₁ is negative for one polarisation and positive for another. But to count as hyperbolic it has to be larger in size than ε₂ in both, and no such range is 0.05 eV wide. Within that stretch it comes nearest at 1.60 eV, where ε is −45 + 45i along a, 9.6 + 36i along b and −41 + 45i along c.", "The remaining notes are on the crystal's structure and ground state.", "The crystal's relaxation began in space group C2/m with 3 atoms in the primitive cell, and ended within 0.03 Å of the higher symmetry of space group Immm.", "The crystal lies 21 meV per atom above another structure of this formula, one from the Materials Project in space group P-62m."]}, "run_times": {"this_property": ["r²SCAN single point with independent-particle optics (3 atoms, 960 k-points, 480-point k-mesh for the optics, 39 bands, k·p interpolation between the k-points): 38 s on 4 vCPUs (AMD EPYC)."]}}